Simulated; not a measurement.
{"formula": "C6H20FeN14O8", "space_group": "P-1", "property": "refractive index and optical absorption", "method": {"name": "r²SCAN+rVV10 by independent particles, moved to HSE06's gap, without excitons, local fields, phonons or spin–orbit coupling", "program": "dft", "known_error": "We have no test on magnets, and in our tests on 54 other crystals with direct gaps over 1.2 eV, it missed the refractive index measured below the gap by 3% on average."}, "notes": ["The onsets share the error of HSE06's gap. In our tests on 44 magnetic insulators of 3d metals, HSE06 missed the measured gap, mostly an edge of absorption, by 0.7 eV on average, and was usually too wide.", "The remaining notes are on the crystal's structure and ground state.", "Without a U, the gap in r²SCAN+rVV10 of a compound with moments on an open d shell can be several times too narrow.", "r²SCAN+rVV10 can choose the wrong magnetic order, or give one to a crystal that really has none."], "caution": "Some of these results are doubtful; see the notes after them.", "structure": {"cell": {"a": 6.359, "b": 7.405, "c": 10.585, "alpha": 104.14, "beta": 94.81, "gamma": 110.7}, "sites": [["Fe", "1a", 0, 0, 0], ["C", "2i", 0.1253, 0.2874, 0.2896], ["C", "2i", 0.2288, 0.5885, 0.2662], ["C", "2i", 0.27, 0.5668, 0.4966], ["O", "2i", 0.1944, 0.0877, 0.6359], ["O", "2i", 0.2113, 0.1761, 0.899], ["O", "2i", 0.2699, 0.9471, 0.094], ["O", "2i", 0.3643, 0.6394, 0.9662], ["N", "2i", 0.0971, 0.2695, 0.1626], ["N", "2i", 0.1625, 0.4599, 0.1477], ["N", "2i", 0.2087, 0.4872, 0.3593], ["N", "2i", 0.2524, 0.4505, 0.5763], ["N", "2i", 0.3301, 0.5831, 0.6974], ["N", "2i", 0.354, 0.7628, 0.5611], ["N", "2i", 0.3899, 0.7669, 0.6888], ["H", "2i", 0.086, 0.1661, 0.3346], ["H", "2i", 0.2129, 0.1434, 0.8032], ["H", "2i", 0.2087, 0.1969, 0.5964], ["H", "2i", 0.2648, 0.0028, 0.5869], ["H", "2i", 0.2635, 0.5355, 1.0006], ["H", "2i", 0.2902, 0.7506, 0.2894], ["H", "2i", 0.3108, 0.839, 0.0411], ["H", "2i", 0.3382, 0.5889, 0.869], ["H", "2i", 0.3713, 0.2496, 0.9476], ["H", "2i", 0.4025, 0.0426, 0.1622]], "relaxed_in": "r²SCAN+rVV10", "starting_structure": "a measured one from the Crystallography Open Database"}, "values": {"refractive_index_at_long_wavelengths": 1.64, "electronic_permittivity": 2.68, "refractive_index_at_589_nm": 1.67, "refractive_index_at_589_nm_by_polarisation": {"at 4° from a": 1.46, "at 24° from b": 1.68, "at 35° from c": 1.84}, "birefringence_at_long_wavelengths": 0.329, "birefringence_at_589_nm": 0.378, "abbe_number": 23, "onset_of_direct_absorption_at_1_per_μm_eV": 3.22, "onset_above_band_gap_eV": 0.15, "onset_of_direct_absorption_at_10_per_μm_eV": 3.29, "direct_absorption_at_589_nm_per_μm": 0, "efficiency_of_an_ideal_solar_cell_0.5_μm_thick_by_direct_absorption_percent": 2.0}, "ground_state": {"method": "r²SCAN+rVV10", "program": "dft", "energy_above_hull_meV_per_atom": 207, "magnetic_order": "ferromagnetic", "kind_of_order_is_decided_in_this_method": false}, "notes_on_the_results": {"notes": ["Every transition is moved up by 1.82 eV, which makes the least direct gap 3.08 eV, as in HSE06. That is also its band gap, to within 0.02 eV.", "The transition across r²SCAN+rVV10's least direct gap, at Γ, is forbidden or nearly so: its Kane energy 2|p|²/m is under 0.01 eV. No transition at that point up to 3.0 eV higher has a mean Kane energy of 1 eV.", "Some polarisation reaches 1 per μm at 3.21 eV, but from 4.65 to 5.34 eV none does, and only at 6.71 eV do they all. The first polarisation lies at 35° from c and the last at 32° from a, 88° apart. In between, the strongest absorption falls back to 0.00 per μm, at 4.12 eV.", "Up to 10 eV, the mean ε₂, smoothed by 0.1 eV, has 6 peaks, of which the lowest in energy and the most prominent are 0.83 at 3.4 eV, 0.51 at 4.5 eV, 2.7 at 7.2 eV and 3.3 at 8.4 eV.", "Sunlight (AM1.5G) offers 1.5 mA/cm² above the band gap of 3.07 eV, of which a film 500 nm thick on a mirror, with no reflection at its front, absorbs 0.8. With only the radiative loss of a perfect absorber with that gap, a film's efficiency would be 2.0%. That is as uncertain as the absorption near the edge.", "The shift exceeds the gap that it corrects, so the strength of the absorption near the edge is uncertain. Where that absorption is strong, the index is uncertain too, even at long wavelengths. In a magnet one shift for all transitions is crude, and those within an ion's own shell, which colour many such crystals, are missing.", "A weaker band lies below the main absorption, and the onset at 1 per μm may be either's.", "The remaining notes are on the crystal's structure and ground state.", "Its volume ends 6% smaller than in the measured structure from which it began. The calculation leaves out thermal and zero-point expansion.", "The magnetic order is undecided, since the lowest states are too close to rank with confidence."]}, "run_times": {"this_property": ["HSE06 single point with band energies (49 atoms, 18 k-points, bands at 6 k-points, spin-polarised): 79 s on 16 vCPUs (AMD EPYC).", "r²SCAN+rVV10 single point with independent-particle optics (49 atoms, 120 k-points, 209 bands, k·p interpolation between the k-points, spin-polarised): 2.5 min on 16 vCPUs (AMD EPYC).", "r²SCAN+rVV10 single point with independent-particle optics (49 atoms, 120 k-points, 1 k-point for the optics, 63 empty bands, spin-polarised): 2.6 min on 16 vCPUs (AMD EPYC).", "Together these used 1.7 vCPU-hours."]}}